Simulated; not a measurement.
{"material": "amorphous Al₀.₈Ta₀.₂O₁.₇ on GaN", "family": "amorphous insulators on GaN and silicon carbide", "design": {"channel": "GaN", "host": "Al", "guest": "Ta", "share": 0.2, "nitrogen": 0}, "what": "one cell of amorphous Al₀.₈Ta₀.₂O₁.₇", "formula": "Al35Ta9O75", "method": "Quenched from the melt with the learned potential PET-MAD, which also gave the vibrations, and relaxed with its cell in r²SCAN (our DFT code). The gap with vibrations is from one snapshot, so its difference from the gap at rest is noisy. A gap is at Γ. It passes over one filled level for every 20 anions, and up to as many empty ones that are spread over fewer than ten atoms. The number of empty levels that are passed over is 4 in r²SCAN, 1 in HSE06, and in dielectric-dependent PBE0 1 at rest and 4 in the snapshot. So those four gaps may not all end on the same level. With 1 empty level passed over in each, and the same filled ones, the gaps would be 4.21, 5.41, 7.12 and 6.83 eV. Our DFT code is version 0.2.0, and VASP is version 6.6.1, in our patched build r10. PET-MAD gives forces in two ways, as the gradient of its energy and by a quicker direct prediction, which needn't agree with it. This cell was quenched with the gradient, and the glasses in the method's own check against measurements with the direct forces. The optical permittivity is from r²SCAN in VASP.", "check_against_measurements": {"summary": "Barriers for holes were compared with 18 photoemission values from three groups, mostly of simple oxides on GaN. A change of insulator within one group's values was 0.63 eV off, against 1.03 eV for predicting no change, but among the metal oxides alone it was hardly better than predicting no change. Barriers for electrons failed the same check (1.6 eV off, no better than no change), and oxynitrides, the interface's own dipole and the other properties are unchecked.", "properties": {"barrier for holes": {"bar": "missed, with an error in a change of 0.63 eV, where 0.5 was allowed and predicting no change gives 1.03", "least_change_taken_as_resolved": "0.65 eV"}}, "failed": {"barrier for electrons": "an error in a change of 1.63 eV, against a bar of 0.50 and 1.60 for predicting no change"}}, "known_limit": "Against 12 measured cases on GaN and SiC, ten of this method's conduction edges were within about 0.8 eV, as often high as low. MgO's was about 3 eV too low, and that of an oxide of Al and Ti 1.5 eV too high. So a change in the barrier for electrons between insulators was no better than predicting none.", "caveats": ["By our own rule, a cell is partly crystallised if its cations' strongest Bragg peak is over half a perfect crystal's. Glassy ones have 0.15 to 0.4 of it, and some lie between.", "The hybrid's gaps of these glasses can miss those of real films by about 2 eV either way. Silica's is 9.9 eV against a measured 8.9 (Afanas'ev and Stesmans, 2000), and MgO's barriers on GaN are 2.3 eV for holes and 0.1 for electrons, against a measured 1.2 and 2.8 (Supardan and colleagues, 2019)."], "quench_ps": 13.8, "partly_crystallised": false, "density_g_cm3": 4.125, "optical_permittivity_zz": 2.913, "gap_ev": {"r2scan": 4.343, "hse06": 5.413, "dielectric_dependent_pbe0": 7.118, "dielectric_dependent_pbe0_with_vibrations": 7.027}, "cations": {"Al": {"anions_around": 4.429, "median_bond_angstrom": 1.801}, "Ta": {"anions_around": 6.0, "median_bond_angstrom": 1.985}}, "largest_force_left_ev_angstrom": 0.019, "structure_from_learned_potential": {"lattice_angstrom": [[11.518, 0.0, 0.0], [0.0, 11.518, 0.0], [0.0, 0.0, 11.518]], "sites_fractional": [["O", 0.3448, 0.6772, 0.7874], ["Al", 0.0162, 0.9834, 0.257], ["Ta", 0.772, 0.8831, 0.3961], ["Al", 0.7983, 0.5641, 0.7654], ["Ta", 0.0302, 0.0104, 0.6797], ["O", 0.1576, 0.5989, 0.836], ["O", 0.1007, 0.9272, 0.9946], ["O", 0.5674, 0.0608, 0.8746], ["O", 0.1179, 0.4173, 0.1746], ["Al", 0.4248, 0.0817, 0.4409], ["O", 0.9098, 0.8992, 0.6568], ["Al", 0.829, 0.1618, 0.5073], ["O", 0.7954, 0.0479, 0.9919], ["O", 0.2798, 0.523, 0.0287], ["Al", 0.1987, 0.1967, 0.7985], ["Al", 0.3246, 0.7175, 0.3324], ["O", 0.9867, 0.0563, 0.8295], ["Al", 0.4014, 0.647, 0.6391], ["O", 0.3752, 0.4381, 0.8139], ["Al", 0.5319, 0.8746, 0.5363], ["O", 0.2481, 0.3287, 0.5607], ["O", 0.1498, 0.1403, 0.6678], ["O", 0.7478, 0.6674, 0.8702], ["O", 0.326, 0.878, 0.9806], ["O", 0.7645, 0.0238, 0.5035], ["O", 0.373, 0.6157, 0.44], ["Al", 0.4001, 0.8228, 0.1004], ["O", 0.2868, 0.1407, 0.4316], ["Ta", 0.022, 0.4276, 0.3344], ["O", 0.1702, 0.484, 0.3894], ["O", 0.6799, 0.3702, 0.3124], ["O", 0.0904, 0.0661, 0.3539], ["Al", 0.2282, 0.9613, 0.9008], ["O", 0.8677, 0.9899, 0.3031], ["O", 0.9695, 0.0475, 0.1254], ["O", 0.4204, 0.8163, 0.252], ["O", 0.75, 0.1057, 0.7288], ["O", 0.3691, 0.0126, 0.8163], ["Al", 0.8942, 0.7544, 0.5889], ["Ta", 0.4749, 0.1282, 0.7326], ["O", 0.526, 0.5433, 0.6682], ["O", 0.1512, 0.3457, 0.7894], ["Ta", 0.1391, 0.1545, 0.4825], ["Al", 0.9731, 0.7311, 0.3098], ["Al", 0.6327, 0.6138, 0.5778], ["O", 0.1394, 0.9666, 0.5517], ["Al", 0.4705, 0.9464, 0.9269], ["Al", 0.0354, 0.0723, 0.9808], ["Ta", 0.1721, 0.7336, 0.728], ["O", 0.2785, 0.7607, 0.6051], ["O", 0.815, 0.7482, 0.2819], ["O", 0.2969, 0.523, 0.6268], ["O", 0.5526, 0.5241, 0.9114], ["Al", 0.1499, 0.5702, 0.1517], ["O", 0.9783, 0.7486, 0.8824], ["O", 0.342, 0.2295, 0.7567], ["Al", 0.755, 0.7875, 0.1503], ["Al", 0.7396, 0.9523, 0.6506], ["O", 0.8585, 0.8244, 0.0441], ["O", 0.9072, 0.3037, 0.7582], ["O", 0.1554, 0.8913, 0.7748], ["O", 0.0705, 0.2884, 0.4091], ["Al", 0.8223, 0.1985, 0.0109], ["Al", 0.5548, 0.456, 0.3387], ["O", 0.744, 0.8204, 0.5512], ["Al", 0.2836, 0.3789, 0.7038], ["Al", 0.7895, 0.2871, 0.2532], ["O", 0.4721, 0.1428, 0.5747], ["O", 0.9109, 0.3673, 0.1997], ["O", 0.1812, 0.1136, 0.924], ["O", 0.0128, 0.4509, 0.9652], ["O", 0.605, 0.8738, 0.3907], ["O", 0.211, 0.8012, 0.3793], ["Ta", 0.5877, 0.6745, 0.954], ["O", 0.5614, 0.2786, 0.7552], ["Al", 0.7154, 0.0331, 0.8649], ["Al", 0.024, 0.6025, 0.9145], ["O", 0.7051, 0.444, 0.7589], ["O", 0.7575, 0.8983, 0.8091], ["O", 0.6672, 0.6852, 0.0928], ["O", 0.0289, 0.5959, 0.2699], ["O", 0.0723, 0.6608, 0.0534], ["Al", 0.2501, 0.8756, 0.501], ["O", 0.4413, 0.6842, 0.0475], ["Al", 0.8108, 0.0287, 0.1538], ["Al", 0.5333, 0.4392, 0.783], ["O", 0.84, 0.2413, 0.3836], ["Al", 0.8346, 0.7964, 0.89], ["O", 0.8948, 0.4647, 0.4273], ["Al", 0.0087, 0.3959, 0.8185], ["O", 0.9745, 0.2286, 0.0043], ["O", 0.5022, 0.0666, 0.3155], ["O", 0.5824, 0.9633, 0.6507], ["O", 0.7355, 0.2632, 0.9125], ["Al", 0.0122, 0.3574, 0.0829], ["O", 0.0302, 0.8358, 0.2102], ["O", 0.9318, 0.7939, 0.4443], ["Al", 0.5365, 0.939, 0.246], ["O", 0.7856, 0.6328, 0.6303], ["O", 0.7526, 0.2888, 0.572], ["O", 0.4373, 0.3857, 0.408], ["O", 0.2768, 0.6306, 0.2154], ["Ta", 0.3073, 0.4591, 0.4689], ["O", 0.4965, 0.5122, 0.2147], ["O", 0.545, 0.8149, 0.8879], ["Al", 0.305, 0.5583, 0.8816], ["O", 0.767, 0.1803, 0.1531], ["O", 0.5254, 0.7288, 0.5768], ["Al", 0.7581, 0.3942, 0.4512], ["O", 0.5006, 0.939, 0.0871], ["O", 0.6965, 0.9238, 0.1975], ["O", 0.3943, 0.9341, 0.494], ["Al", 0.3891, 0.5638, 0.1295], ["O", 0.9432, 0.5342, 0.7906], ["Ta", 0.748, 0.2791, 0.7483], ["Al", 0.0213, 0.8087, 0.0499], ["O", 0.0397, 0.7088, 0.6423], ["O", 0.964, 0.1211, 0.5684], ["O", 0.6482, 0.514, 0.4617]]}, "structure_after_r2scan": {"lattice_angstrom": [[11.274, 0.232, 0.293], [0.232, 11.44, 0.085], [0.293, 0.085, 11.789]], "sites_fractional": [["O", 0.3383, 0.6829, 0.8012], ["Al", 0.0115, 0.9817, 0.2521], ["Ta", 0.7704, 0.8815, 0.4059], ["Al", 0.8012, 0.5635, 0.7684], ["Ta", 0.0262, 0.0128, 0.6848], ["O", 0.1579, 0.5863, 0.8355], ["O", 0.0947, 0.9228, 0.9871], ["O", 0.5677, 0.0636, 0.8693], ["O", 0.1205, 0.412, 0.1696], ["Al", 0.4263, 0.0872, 0.4442], ["O", 0.9101, 0.8982, 0.6534], ["Al", 0.8215, 0.1604, 0.5049], ["O", 0.7959, 0.0463, 0.0026], ["O", 0.2821, 0.5231, 0.032], ["Al", 0.201, 0.1931, 0.7885], ["Al", 0.3356, 0.7117, 0.3227], ["O", 0.9707, 0.054, 0.832], ["Al", 0.4071, 0.6533, 0.6626], ["O", 0.3781, 0.4387, 0.8159], ["Al", 0.5308, 0.8777, 0.5445], ["O", 0.2505, 0.3422, 0.5708], ["O", 0.1426, 0.1362, 0.6687], ["O", 0.7558, 0.6707, 0.8715], ["O", 0.3245, 0.8857, 0.9782], ["O", 0.7612, 0.0213, 0.5064], ["O", 0.4057, 0.5976, 0.4038], ["Al", 0.3967, 0.8306, 0.0959], ["O", 0.2829, 0.147, 0.44], ["Ta", 0.0274, 0.4251, 0.3303], ["O", 0.172, 0.4788, 0.39], ["O", 0.6758, 0.3912, 0.3167], ["O", 0.0956, 0.0516, 0.3431], ["Al", 0.2264, 0.9595, 0.8909], ["O", 0.8586, 0.9894, 0.3021], ["O", 0.9672, 0.0492, 0.1264], ["O", 0.4235, 0.8215, 0.2429], ["O", 0.7475, 0.1054, 0.7164], ["O", 0.3711, 0.012, 0.8078], ["Al", 0.8978, 0.751, 0.5897], ["Ta", 0.4861, 0.1255, 0.7243], ["O", 0.5419, 0.5594, 0.6939], ["O", 0.1551, 0.3441, 0.7923], ["Ta", 0.1257, 0.1365, 0.4706], ["Al", 0.9687, 0.7262, 0.3062], ["Al", 0.6382, 0.6213, 0.5856], ["O", 0.1356, 0.964, 0.5485], ["Al", 0.4707, 0.9508, 0.9201], ["Al", 0.0257, 0.0702, 0.9769], ["Ta", 0.1586, 0.7301, 0.737], ["O", 0.2781, 0.7592, 0.6182], ["O", 0.8127, 0.7524, 0.2794], ["O", 0.3224, 0.5292, 0.623], ["O", 0.551, 0.5223, 0.9232], ["Al", 0.1536, 0.5673, 0.1448], ["O", 0.989, 0.7449, 0.8619], ["O", 0.3466, 0.2286, 0.7473], ["Al", 0.7534, 0.7894, 0.1496], ["Al", 0.7401, 0.9513, 0.659], ["O", 0.865, 0.8146, 0.0405], ["O", 0.9134, 0.3003, 0.76], ["O", 0.1505, 0.8961, 0.77], ["O", 0.0672, 0.2791, 0.4022], ["Al", 0.8133, 0.2003, 0.014], ["Al", 0.5388, 0.481, 0.3457], ["O", 0.7422, 0.8182, 0.5621], ["Al", 0.2915, 0.3842, 0.7068], ["Al", 0.7801, 0.2942, 0.2556], ["O", 0.4858, 0.1453, 0.5678], ["O", 0.9105, 0.3645, 0.2046], ["O", 0.172, 0.1104, 0.9124], ["O", 0.0073, 0.4486, 0.9698], ["O", 0.6067, 0.8714, 0.4021], ["O", 0.2253, 0.791, 0.3926], ["Ta", 0.5905, 0.6747, 0.9562], ["O", 0.5664, 0.2823, 0.7502], ["Al", 0.7245, 0.0545, 0.8702], ["Al", 0.0206, 0.5977, 0.9156], ["O", 0.7124, 0.4403, 0.7755], ["O", 0.761, 0.9097, 0.8184], ["O", 0.6658, 0.6924, 0.0907], ["O", 0.0305, 0.593, 0.2629], ["O", 0.0707, 0.6584, 0.0473], ["Al", 0.2554, 0.8678, 0.5088], ["O", 0.4383, 0.6894, 0.0479], ["Al", 0.8019, 0.0349, 0.1591], ["Al", 0.5398, 0.441, 0.7942], ["O", 0.8242, 0.2346, 0.38], ["Al", 0.8419, 0.8004, 0.8886], ["O", 0.8934, 0.4627, 0.4224], ["Al", 0.0084, 0.3897, 0.8266], ["O", 0.9667, 0.2316, 0.0029], ["O", 0.4961, 0.0663, 0.3133], ["O", 0.5779, 0.9622, 0.6582], ["O", 0.7322, 0.2258, 0.898], ["Al", 0.011, 0.3542, 0.0858], ["O", 0.0336, 0.8326, 0.2104], ["O", 0.9284, 0.783, 0.4422], ["Al", 0.5277, 0.9483, 0.2289], ["O", 0.7925, 0.628, 0.6338], ["O", 0.7554, 0.2964, 0.5715], ["O", 0.4419, 0.3749, 0.4117], ["O", 0.2736, 0.6361, 0.2096], ["Ta", 0.3109, 0.458, 0.4715], ["O", 0.4999, 0.5072, 0.2061], ["O", 0.5461, 0.8132, 0.8859], ["Al", 0.3046, 0.5572, 0.8874], ["O", 0.755, 0.1909, 0.1548], ["O", 0.5192, 0.731, 0.5802], ["Al", 0.7508, 0.4021, 0.4488], ["O", 0.4942, 0.9489, 0.078], ["O", 0.6883, 0.9281, 0.1897], ["O", 0.3932, 0.9409, 0.5035], ["Al", 0.3927, 0.5634, 0.1256], ["O", 0.946, 0.5293, 0.7952], ["Ta", 0.7543, 0.2783, 0.7386], ["Al", 0.0248, 0.8085, 0.0577], ["O", 0.0433, 0.7019, 0.6374], ["O", 0.9587, 0.1213, 0.5651], ["O", 0.643, 0.5236, 0.4725]]}, "run_times": ["r²SCAN and HSE06 on the channel's crystal in our DFT code (4 atoms): 11 s on 16 vCPUs (Intel Xeon).", "melt and quench of the insulator on the channel with PET-MAD, 10 runs (301 atoms): 743 to 2,340 s each on 16 vCPUs (AMD EPYC, Intel Xeon).", "r²SCAN relaxation of the stack in our DFT code, 10 runs (391 atoms): 323 to 954 s each on 16 vCPUs (AMD EPYC, Intel Xeon).", "melt, quench and vibrations of the glass with PET-MAD, on its energy's gradient, 6 runs (119 atoms): 4,141 to 4,448 s each on 4 vCPUs (AMD EPYC).", "r²SCAN relaxation of the glass in our DFT code, 6 runs (119 atoms): 109 to 292 s each on 16 vCPUs (AMD EPYC).", "levels of the glass in our DFT code, once with HSE06 and twice with dielectric-dependent PBE0, 6 runs (119 atoms): 168 to 453 s each on 16 vCPUs (AMD EPYC, Intel Xeon)."]}